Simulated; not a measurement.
{"material": "amorphous In₇₅Zn₂₅ oxide", "nominal_atomic_percent": {"In": 31.58, "O": 57.89, "Zn": 10.53}, "how_its_cells_were_made": "The learned potential PET-MAD-S 1.6 cooled 6 melts of about 101 atoms (starting temperature 3200 to 3600 K) at 70 to 78 K/ps, with its pressure corrected to DFT's, to 45% of their starting temperature, and then to 300 K in a few ps. VASP, in r²SCAN+rVV10 without spin, then relaxed each glass's atoms and volume at 0 K. Springs kept the hot anions from pairing. So fast a quench leaves more disorder than a real glass has, and the composition may really crystallise or unmix.", "cell": "Number 5 of 6. One cell's values scatter about the glass's.", "atoms_in_the_cell": {"In": 32, "O": 58, "Zn": 10}, "structure": {"method": "A learned potential's quench, last relaxed in r²SCAN+rVV10 by our DFT code.", "cubic_cell_side_angstrom": 10.97, "positions_angstrom": {"In": [[0.23, 3.1, 0.82], [10.32, 7.04, 6.33], [6.96, 6.8, 8.11], [6.86, 10.66, 0.07], [8.57, 4.75, 5.76], [10.0, 5.31, 9.02], [2.06, 5.63, 0.23], [8.29, 5.92, 2.76], [0.5, 5.55, 3.11], [4.36, 0.64, 5.17], [2.41, 2.92, 8.44], [4.4, 2.59, 0.01], [9.85, 9.37, 9.07], [4.25, 0.21, 8.39], [4.34, 8.68, 6.6], [9.67, 1.6, 8.67], [9.76, 10.4, 5.26], [7.34, 10.56, 7.76], [3.86, 10.78, 1.98], [5.18, 5.79, 2.44], [8.93, 2.67, 3.1], [4.36, 8.05, 10.42], [2.81, 5.59, 5.63], [1.69, 8.69, 4.73], [10.31, 8.62, 1.73], [0.33, 2.92, 5.83], [7.55, 4.05, 10.89], [1.11, 0.47, 3.15], [7.23, 10.05, 3.33], [1.75, 8.2, 8.38], [1.6, 10.97, 10.57], [3.07, 3.37, 3.24]], "O": [[6.13, 8.71, 0.32], [7.7, 1.65, 7.34], [6.83, 5.53, 1.17], [10.79, 9.7, 3.43], [3.13, 1.35, 9.75], [0.12, 8.88, 6.06], [3.02, 1.4, 3.77], [3.25, 1.45, 7.0], [5.62, 7.17, 6.43], [2.16, 1.03, 1.36], [5.39, 6.54, 9.39], [6.57, 7.1, 3.39], [4.69, 3.59, 1.9], [1.1, 10.2, 8.58], [5.37, 0.97, 1.09], [10.47, 4.97, 6.95], [3.1, 9.5, 0.39], [7.83, 8.71, 8.63], [9.86, 6.17, 4.35], [9.37, 2.92, 5.19], [10.83, 9.72, 0.05], [8.69, 0.13, 9.93], [5.79, 2.17, 4.55], [9.89, 4.37, 2.15], [10.51, 1.58, 2.18], [1.98, 6.75, 4.04], [2.43, 9.6, 3.02], [8.14, 5.97, 9.73], [2.64, 6.87, 9.66], [3.19, 4.52, 7.34], [0.41, 4.63, 10.35], [3.75, 6.7, 1.25], [1.74, 4.22, 1.86], [10.7, 7.43, 8.51], [6.75, 4.4, 6.8], [9.51, 10.74, 7.39], [1.52, 4.08, 4.64], [5.23, 10.39, 3.56], [2.52, 7.44, 6.58], [8.35, 0.77, 4.09], [0.02, 1.54, 10.41], [8.89, 7.29, 1.36], [7.68, 2.51, 1.42], [8.0, 9.23, 5.07], [8.29, 6.71, 6.49], [6.04, 0.33, 9.28], [0.51, 0.81, 5.22], [3.15, 4.07, 10.1], [5.52, 10.51, 6.64], [0.84, 7.04, 1.53], [2.93, 10.04, 5.79], [3.8, 9.14, 8.58], [8.29, 10.24, 1.58], [7.47, 4.32, 3.93], [0.58, 2.19, 7.73], [5.91, 3.4, 9.81], [8.82, 3.44, 9.26], [4.28, 4.89, 4.26]], "Zn": [[2.46, 8.1, 1.82], [1.55, 0.23, 6.87], [6.07, 2.28, 2.54], [7.36, 7.25, 0.15], [7.03, 7.57, 5.17], [5.8, 4.09, 5.16], [4.02, 5.4, 8.84], [7.51, 1.76, 5.49], [6.86, 3.11, 8.23], [9.69, 0.44, 0.69]]}}, "density": {"method": "The volume that VASP's r²SCAN+rVV10 gave after the learned potential's quench.", "known_error": "It was 4% from the measured density (root mean square) in 45 oxide glasses and dense films.", "g_per_cm3": 6.61}, "thermal_conductivity": {"method": "Calculated by the harmonic theory of Allen and Feldman, in r²SCAN+rVV10 without spin, by our plane-wave PAW DFT code. That relaxed the cell's atoms again at its volume, to 0.003 eV/Å, and found its force constants by perturbation theory, at 500 eV and Γ. They were interpolated to 4×4×4 wavevectors, with the long-ranged forces of the Born charges. A mode's diffusivity sums its couplings to the others by the heat flux, and we gave that sum's delta function a Gaussian's standard deviation of 0.97 meV, which is four spacings of the lower half of the modes. The modes have Bose–Einstein statistics, and the structure is frozen at every temperature. Anharmonicity, the long free paths of sound waves, any electrons' heat and a film's interfaces are left out.", "known_error": "It usually reads low, and it failed its check on films. For about 55 bulk oxide glasses at room temperature, it gave a median 0.8 of the measured value, and 0.65 to 1.1 for eight in ten. About a quarter of those were measured as diffusivities, which we multiplied by our own heat capacities. For 19 oxide and nitride films the median was 0.8 too, but that range was 0.5 to 1.6, and it predicted the changes between one laboratory's films no better than assuming none. In–Zn and In–Ga–Zn oxides read 0.45 to 0.75, and no oxide of Hf or Zr could be checked. Other temperatures are nearly unchecked, and the cold values can be much lower still, as Si₃N₄'s was at 100 K.", "at_300_k_w_per_m_k": 0.754, "along_x_y_and_z_at_300_k_w_per_m_k": [0.762, 0.715, 0.785], "by_temperature_w_per_m_k": {"100 K": 0.438, "150 K": 0.567, "200 K": 0.655, "250 K": 0.714, "300 K": 0.754, "400 K": 0.802, "500 K": 0.828, "600 K": 0.842}}, "dielectric_response": {"method": "Perturbation theory in r²SCAN+rVV10 by our DFT code, on a shifted 2×2×2 mesh, with the ions' part from the harmonic modes at Γ. One soft mode can dominate that part in a cell.", "known_error": "These weren't themselves checked against measurements. In 356 oxide cells both constants were a median 2% above those of a method in VASP, whose static constant erred by about 25% against measured oxides. That one was 1.6 to 1.8 times too high for five of nine films with much La or Zr, and only 0.4 to 0.6 of the four highest measured constants, those of Nb₂O₅, SrTa₂O₆, LaLuO₃ and a bismuth borate.", "electronic_dielectric_constant": 4.52, "static_dielectric_constant": 15.5, "mean_born_charges_e": {"In": 3.22, "O": -2.15, "Zn": 2.13}}, "run_times": ["r²SCAN+rVV10 relaxation, perturbation theory with a field and Allen–Feldman sums in our DFT code (100 atoms): 729 s on 16 vCPUs (AMD EPYC)."]}